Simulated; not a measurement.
{"formula": "CaAuAl", "space_group": "Pnma", "property": "electron–phonon coupling and superconductivity", "method": {"name": "Harmonic phonons and their coupling to the electrons by linear response in PBEsol, with spin–orbit coupling, and then the isotropic Eliashberg equations, with an assumed μ* of 0.13, the conventional value (arXiv:cond-mat/9604124), which we take at the phonons' root mean square energy", "program": "dft", "known_error": "In our tests on 11 heavy superconductors it gave 0.4 to 3.4 times the measured transition temperatures, and typically 0.8 times."}, "notes": ["The mesh of phonons stands for a supercell 12 Å wide. The electrons' smearing of 0.4 eV, with which the phonons were calculated, can hide a weak charge-density wave. For the sums over the Fermi surface, the phonons and their coupling were interpolated onto a much denser mesh.", "A transition temperature of zero means that none was found down to 0.1 K.", "It's in PBEsol since we don't run r²SCAN's linear response with spin–orbit coupling."], "caution": "Some of these results are doubtful; see the notes after them.", "structure": {"cell": {"a": 7.286, "b": 4.511, "c": 7.758}, "sites": [["Ca", "4c", 0.0164, 0.25, 0.1808], ["Au", "4c", 0.2909, 0.25, 0.8839], ["Al", "4c", 0.1513, 0.25, 0.5662]], "relaxed_in": "r²SCAN", "starting_structure": "a calculated one from the Materials Project"}, "values": {"electron_phonon_coupling_lambda": 0.28, "lambda_by_the_element_that_moves": {"Ca": 0.07, "Au": 0.13, "Al": 0.08}, "three_lowest_branches_share_of_lambda_percent": 24, "most_strongly_coupled_share_of_the_zone_that_gives_half_of_lambda_percent": 45, "superconducting_temperature_K": 0.0, "superconducting_temperature_at_other_mu_star_K": {"0.10": 0, "0.16": 0}, "superconducting_temperature_anisotropic_K": 0.0, "sommerfeld_coefficient_with_phonon_enhancement_mJ_per_K2_per_mol_of_formula_units": 3.6, "states_of_both_spins_at_fermi_level_per_eV_per_atom": 0.39, "plasma_energy_eV": 3.6, "root_mean_square_fermi_speed_1e6_m_per_s": 0.51, "coupling_weighted_logarithmic_mean_phonon_energy_meV": 13, "coupling_weighted_root_mean_square_phonon_energy_meV": 20, "lambda_times_mean_square_phonon_energy_meV2": 110, "phonon_energy_below_which_half_of_lambda_lies_meV": 17, "highest_phonon_energy_meV": 34}, "ground_state": {"method": "r²SCAN", "program": "dft", "energy_above_hull_meV_per_atom": 0, "magnetic_order": "none"}, "notes_on_the_results": {"notes": ["The values aren't for the structure given, but for the one to which it relaxes again in PBEsol without spin–orbit coupling, where its volume is 1.9% smaller.", "With an eighth of the points on the mesh for the Fermi surface, λ comes out within 1%. The full mesh's density of states is within 3% of the converged one. The phonons' own mesh wasn't refined. At q = (0, 0, 0.5), q = (0, 0.5, 0.5), q = (0.5, 0, 0.5) and q = (0.5, 0.5, 0.5) in the reciprocal axes of the cell that is given, where a distortion would double the primitive cell, the phonons are merely interpolated, so an instability there could be missed."]}, "run_times": {"this_property": ["PBEsol single point, 2 runs (12 atoms): 12 s (54 k-points) and 19 s (360 k-points) on 4 vCPUs (Intel Xeon).", "PBEsol relaxation (12 atoms, 160 k-points, 5 steps): 6 s on 16 vCPUs (AMD EPYC).", "PBEsol+SOC DFPT electron–phonon coupling with its ground state, Boltzmann resistivity and Eliashberg equations (12 atoms, 216 k-points, 8-point q-mesh, 4,096-point fine k- and q-mesh): 7.2 h on 60 vCPUs (Intel Xeon).", "Together these used 430 vCPU-hours."]}}